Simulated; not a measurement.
{"step": "SiH3F* → SiH3* + F*", "face": "HfSi(210)", "about": "Part of a network of reactions for the thermal atomic layer deposition of HfSi on itself. The slab was cut from the crystal at rev-vdW-DF2's lattice (a = 6.878, b = 3.778, c = 5.234 Å), and is 6.0 Å thick, with its lowest 42% of atoms held and Si outermost. In rev-vdW-DF2 it had the lowest surface energy of 39 endings of 9 low-index faces that aren't polar, each in its smallest cell, at chemical potentials midway between those of the film's equilibria with its two neighbouring solids. In rev-vdW-DF2's tests of this slab with Cl, CO and an adatom, a finer k-mesh than the energies' moved an energy of adsorption by up to 0.004 eV (0.2%), a wider cell (where the site was the same) by 0.009 eV (0.5%), and more held layers by 0.07 eV (4.1%), where the percentages are of those energies' mean size.", "method": "Plane-wave PAW DFT in our DFT code. rev-vdW-DF2 made the structures and vibrations, from starts that learned potentials proposed, and r²SCAN+rVV10, optB88-vdW and RPBE are single points on those structures. optB88-vdW is close kin to rev-vdW-DF2, so their agreement shows little, and RPBE has no dispersion, so it binds large fragments too weakly. A star marks what is adsorbed. Each fragment is alone in its cell on a clean face, where a film that grows is crowded and rough. Energies are electronic, with no zero-point energy unless they say so. The slab is Hf24Si24, with its lowest 20 atoms held, in a cell of 1.07 nm² by 22.5 Å, with a dipole correction. Its k-mesh is 2×2 shifted for structures and 3×3 for energies, which are extrapolated from a Gaussian smearing of 0.2 eV. Each energy had a search for lower electronic states. rev-vdW-DF2's also tested for a magnet, and the other methods have spin only where it found one. Wavenumbers are with the slab held still, so by the reduced mass the stretch of a bond to one of its atoms is too low, by up to about half where that atom is much the lighter. Reactants and products are each at their lowest found, and apart, from runs that aren't among those timed here. For a metal complex that any cycle doses, a whole silane, H2, O2, O3 and N2O, that is only among the forms in which it lands from the gas. Free molecules and solids were relaxed in rev-vdW-DF2 too, in cells and meshes of their own, and each method has one cutoff for them and the slab. Atoms count as bonded within 1.22 times the sum of their covalent radii plus 0.1 Å, and hollows of different stacking aren't told apart.", "search": "The learned potential PET-MAD began 18 scans and 40 guesses with the bonds half made, and refined the lowest, which it also tried at 24 other places. Another learned potential climbed from 32 copies of the lowest tops. DFT tried 4 of the lowest paths, and a lower one may exist. Moves between sites and conformers are taken to be faster than the step. One calculator jumped between all these structures, which is the likely cause of any warning on its trajectory's energy.", "known_errors": ["Against 15 barriers of small molecules on Ru, Rh, Ir and NiAl, derived from measurements (three are those of functionals that match molecular beams, one of them RPBE), the mean absolute error was 0.41 eV (46% of the mean size) in rev-vdW-DF2, 0.50 (55%) in r²SCAN+rVV10, 0.35 (39%) in optB88-vdW and 0.16 (18%) in RPBE. On average rev-vdW-DF2 put the 7 from the gas 0.56 eV (77%) too low, the 5 splittings on the surface 0.29 eV (31%) too low and the 3 recombinations 0.28 eV (22%) too high. In rev-vdW-DF2, 29 differences between them of over 0.2 eV (0.87 on average) were 58% off, and 86% had the right sign. So rev-vdW-DF2 missed our pass mark (0.2 eV and 25%, with differences under 50% off and 85% right in sign). RPBE met it. Trends between faces are barely tested. No measured case had a halogen, a precursor or a large ligand, or was on Mo or a silicide.", "A random 162 steps were searched again on PET-MAD alone, about three times as hard and from another seed. In rev-vdW-DF2 its top was over 0.1 eV lower (about 14% of a typical barrier) in 24, and that much higher in 11. Only 10 of the lower ones were converged saddles that lead to the products, and those were at most 0.5 eV lower.", "As a test of the program alone, VASP made r²SCAN+rVV10 single points on the same structures for 1099 steps of smaller fragments without spin. Its barriers differed from our DFT code's by a mean 0.004 eV (0.6% of their mean size), and by at most 0.03."], "outcome": "The top is a saddle that was converged on DFT's forces, with a negative curvature along its mode. DFT relaxations from its two sides gave the structures before and after it. Those could stop at 0.05 eV/Å, so either may be a shelf and no true minimum.", "top_above_the_reactants_eV": {"rev-vdW-DF2": 0.53, "r²SCAN+rVV10": 0.63, "optB88-vdW": 0.56, "RPBE": 0.65, "range": "0.12 eV, 20% of their mean size (0.10 eV without RPBE)"}, "top_above_the_free_molecule_eV": {"rev-vdW-DF2": -0.88, "r²SCAN+rVV10": -0.91, "optB88-vdW": -0.78, "RPBE": -0.12, "range": "0.79 eV, 117% of their mean size (0.13 eV without RPBE)", "signs": "agree"}, "reaction_energy_eV": {"rev-vdW-DF2": -0.27, "r²SCAN+rVV10": -0.24, "optB88-vdW": -0.28, "RPBE": -0.26, "range": "0.04 eV, 15% of their mean size (0.04 eV without RPBE)", "signs": "agree"}, "rates": {"about": "By transition-state theory, at kT/h over the highest in free energy of the top and the two sides, with no tunnelling, diffusion or count of equivalent paths. Where two fragments meet, a constant is per site, and is to be multiplied by both coverages. The adsorbate's atoms vibrate harmonically on a rigid slab, with imaginary modes and those under 50 cm⁻¹ raised to that, which understates the entropy of what is loosely bound.", "°C": [200, 300, 400], "forward": {"rev-vdW-DF2_zero_point_change_to_the_top_eV": -0.07, "rev-vdW-DF2_prefactor_over_the_top_at_300_°C_per_s": "4.4e+12", "log10_rate_constant_per_s": {"rev-vdW-DF2": [7.7, 8.6, 9.2], "r²SCAN+rVV10": [6.6, 7.7, 8.5], "optB88-vdW": [7.4, 8.3, 9.0], "RPBE": [6.4, 7.5, 8.3], "range": [1.3, 1.1, 0.9], "range_without_RPBE": [1.1, 0.9, 0.7]}}, "backward": {"rev-vdW-DF2_zero_point_change_to_the_top_eV": -0.01, "rev-vdW-DF2_prefactor_over_the_top_at_300_°C_per_s": "3.4e+12", "log10_rate_constant_per_s": {"rev-vdW-DF2": [4.2, 5.6, 6.7], "r²SCAN+rVV10": [3.4, 5.0, 6.2], "optB88-vdW": [3.7, 5.3, 6.4], "RPBE": [2.9, 4.6, 5.8], "range": [1.3, 1.0, 0.9], "range_without_RPBE": [0.8, 0.6, 0.5]}}, "from_the_gas": {"about": "Of an ideal gas that is trapped at every collision, and then either leaves or takes this step, on 15 sites a nm².", "collisions_per_site_and_s_at_10_Pa": [11000.0, 10000.0, 9600.0], "log10_chance_per_collision": {"rev-vdW-DF2": [0.0, 0.0, 0.0], "r²SCAN+rVV10": [0.0, 0.0, 0.0], "optB88-vdW": [0.0, 0.0, 0.0], "RPBE": [-2.7, -2.9, -3.0], "range": [2.7, 2.9, 3.0], "range_without_RPBE": [0.0, 0.0, 0.0]}}}, "in_rev-vdW-DF2": {"apart": {"SiH3F*": "Si to 2 Hf and 1 Si; H to 1 Hf (×2)", "F*": "F to 1 Hf", "SiH3*": "Si to 2 Hf and 1 Si; H to 1 Hf (×2)"}, "along_the_path": {"before": {"eV_against_the_top_on_the_structures_mesh": -0.5, "parting_F1–Si2_Å": 1.64, "bonded": "Si to 2 Hf and 1 Si; H to 1 Hf (×2)"}, "top": {"eV_against_the_top_on_the_structures_mesh": 0.0, "parting_F1–Si2_Å": 2.22, "bonded": "F to 1 Hf; Si to 2 Hf and 1 Si; H to 1 Hf (×2)"}, "after": {"eV_against_the_top_on_the_structures_mesh": -0.77, "parting_F1–Si2_Å": 4.1, "bonded": "F to 1 Hf; Si to 2 Hf and 1 Si; H to 1 Hf (×2)"}}, "at_the_top": {"bonds_to_the_slab_Å": {"F1–Hf(s)": [2.09], "Si2–Hf(s)": [2.59, 2.77], "Si2–Si(s)": [2.87], "H3–Hf(s)": [1.95], "H5–Hf(s)": [2.02]}, "own_bonds_Å": {"F1–Si2": 2.22, "Si2–H3": 1.64, "Si2–H4": 1.49, "Si2–H5": 1.66}, "bader_charge_e": -1.0, "bader_charges_e": {"F1": -0.78, "Si2": 1.61, "H3": -0.6, "H4": -0.62, "H5": -0.62}, "work_function_eV": {"clean": 4.4, "with_it": 4.5}, "d_band_centre_of_the_bonded_atoms_when_clean_eV": 1.4, "largest_move_of_a_slab_atom_Å": 0.32, "wavenumbers_cm-1": "221i 101 154 216 300 353 432 492 613 711 1277 1297 1352 1470 2169", "structure_Å": "F1 0.00 0.00 1.60; Si2 1.76 -1.34 1.40; H3 2.41 0.13 1.04; H4 1.99 -1.22 2.86; H5 1.15 -2.88 1.48; Hf(s) -0.58 1.01 -0.14; Hf(s) 2.43 -0.26 -0.87; Hf(s) 1.75 -3.49 -0.34; Si(s) 4.12 -2.27 0.04"}}, "run_times": ["a search for a fragment's poses with the learned potential PET-MAD (53 atoms): 252 s on 16 vCPUs (Intel Xeon).", "a search for a step's saddles with the learned potential PET-MAD (53 atoms): 496 s on 16 vCPUs (Intel Xeon).", "rev-vdW-DF2 search for a saddle and its ends in our DFT code, with the learned potential PET-MAD choosing the steps, 2 runs (53 atoms): 304 to 1,021 s each on 16 vCPUs (AMD EPYC, Intel Xeon).", "rev-vdW-DF2 relaxation of a slab in our DFT code (48 atoms): 69 s on 16 vCPUs (Intel Xeon).", "rev-vdW-DF2 single point on a slab in our DFT code, with a search for lower electronic states, 3 runs (48 to 53 atoms): 25 to 248 s each on 16 vCPUs (Intel Xeon).", "r²SCAN+rVV10 single point on a slab in our DFT code, with a search for lower electronic states, 2 runs (48 to 53 atoms): 90 to 234 s each on 16 vCPUs (AMD EPYC, Intel Xeon).", "optB88-vdW single point on a slab in our DFT code, with a search for lower electronic states, 2 runs (48 to 53 atoms): 45 to 50 s each on 16 vCPUs (AMD EPYC).", "RPBE single point on a slab in our DFT code, with a search for lower electronic states, 2 runs (48 to 53 atoms): 24 to 39 s each on 16 vCPUs (AMD EPYC).", "searches for saddles and their ends with a learned potential, and not DFT (53 atoms): 23 s on one shared H100.", "rev-vdW-DF2 force constants of an adsorbate by finite differences in our DFT code (53 atoms): 439 s on 16 vCPUs (AMD EPYC)."]}